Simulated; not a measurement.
{"material": "amorphous SiO₂/largely crystalline HfO₂ with an oxide layer of 75% Pr and 25% P", "family": "dipole layers between amorphous silica and largely crystalline hafnia", "design": {"dopant": "Pr", "codopant": "P", "share": 25}, "added_cations_1e14_per_cm2": {"P": 1.81, "Pr": 5.44}, "method": "Learned potentials made this structure. NEP89 quenched the two films, and PET-MAD relaxed them, and then, with every mass set to 25 u, melted the middle of the stack at 5000 K, held it at 3200 K for 4.5 ps, cooled it to 1400 K in 9 ps and then to 100 K, and relaxed it. r²SCAN in our DFT code at 500 eV (PAW, Γ point, dipole correction) then relaxed it for up to 12 steps, towards 0.12 eV/Å. Atoms tagged 0 stayed where the potentials put them, and those tagged 2 moved as one body. The undoped stacks' and crystalline oxides' values were calculated beforehand in our DFT code, with the same PAW files. A threshold shift is the vacuum step of a blank, which is the same stack with a layer of HfO₂, less this stack's. The learned potential is poor for open 4f shells, so it melted La in place of Pr, and only the DFT relaxation tells the two apart. There Pr is trivalent, with its 4f electrons held in the core, so their levels are left out of the gap. In trials with P alone, no chain of bonds joined the silica to the hafnia in 3 of 16 cells. The shift of such a cell is that of two separate faces with the oxide between them, and not of a bonded gate stack.", "check_against_measurements": "This method missed its check: for six elements, differences between mean shifts were 0.32 V off, where 0.25 was allowed and predicting no change gives 0.44. That supports a large change's direction, and not its size. The other quantities are unchecked. No measured shift was compared for P. No measured shift was compared for Pr.", "limits": "There is no silicon channel, gate metal or fixed charge, and the layer was put at the interface by hand. The potentials have no explicit long-range electrostatics. PET-MAD's energies favour large dipoles more than r²SCAN's do, so it probably exaggerates differences between layers. The slab's free faces can set its gap. The melt's height is fixed by an assumed volume for each oxide, which the added thickness mostly repeats.", "note": "This is one small glass. Its step scatters from glass to glass by 0.6 to 1.2 V, depending on the layer, so only the mean of many is a prediction. A state's shares are as our DFT code divides it among the atoms, and another division would give other shares.", "caution": "Some of these results are doubtful; see the notes after them.", "zero_of_the_shifts": "The blank only adds HfO₂ to HfO₂, which should shift nothing, yet its vacuum step lies 0.26 ± 0.05 V from that of the stack with no layer, for an unknown cause. So the zero of these shifts is unsure by about that much, and those from the blank were mostly more negative than the measured ones.", "threshold_shift_of_all_cells_V": {"mean": -0.484, "standard_error": 0.085, "cells": 127, "mean_from_the_stack_with_no_layer": -0.223}, "r2SCAN": {"vacuum_step_hafnia_less_silica_eV": -0.41, "slab_gap_eV": 4.118, "highest_filled_state_shares": {"O": 0.94, "Si": 0.0, "Hf": 0.06, "Pr": 0.0, "P": 0.0}, "lowest_empty_state_shares": {"O": 0.5, "Si": 0.02, "Hf": 0.03, "Pr": 0.44, "P": 0.0}, "threshold_shift_V": -1.285, "largest_force_left_eV_per_angstrom": 0.285, "dopants": {"P": {"effective_coordination_number": 3.93, "oxygen_bond_angstrom": 1.545, "share_of_its_oxygens_on_Si": 0.0, "share_of_its_oxygens_on_Hf": 0.5}, "Pr": {"effective_coordination_number": 5.88, "oxygen_bond_angstrom": 2.456, "share_of_its_oxygens_on_Si": 0.28, "share_of_its_oxygens_on_Hf": 0.56}}, "Si_O_Si_bridges": 45, "oxygens_on_one_Si": 6, "O_O_bonds": 0}, "structure_from_the_learned_potentials": {"cell_angstrom": [10.5, 10.5, 30.0], "elements": "O O O O O Si Si O O O O O O O Si O O Si O O O Si Si Si Si O O Si O O O Si O Si O O O O O O O Si O O O Si O Si O O Si Si O O Si O Si O O Si Si O O O Si O Si O O Si O Si O O O O Hf Hf O Hf Hf O O O O O O O O Hf O O Hf Hf O Hf O Hf Hf O O O Hf O Hf Hf O Hf O Hf O O O O Hf O Hf Hf O Hf O Hf O Hf O O O O O O O O O O O O O O O Hf Hf Hf O O Pr Pr O O Pr P O O O Pr Pr P O O Pr O O O O O O O", "tags": "0001000011000001111000010111010011111001001001101011111011010011100111102112122122111112222121222111112112221121221212221112111222121122212121121111111111111111111111", "positions_angstrom": [[8.595, 2.858, 5.424], [7.49, 2.323, 7.734], [4.572, 2.184, 8.018], [5.544, 6.207, 11.477], [8.938, 7.068, 8.675], [7.246, 3.088, 6.325], [4.482, 1.883, 6.429], [7.182, 4.684, 6.608], [7.599, 3.118, 11.787], [4.575, 0.209, 9.799], [0.291, 10.341, 8.088], [3.583, 8.041, 5.972], [9.866, 8.601, 6.382], [5.073, 6.066, 6.536], [10.054, 2.414, 6.026], [9.85, 4.227, 11.842], [3.22, 6.919, 12.21], [4.383, 1.791, 9.577], [2.886, 2.134, 10.091], [5.875, 2.416, 5.745], [7.478, 7.368, 6.574], [3.532, 6.531, 6.576], [8.811, 2.454, 8.656], [5.703, 7.805, 11.208], [6.568, 6.095, 7.111], [8.702, 3.8, 9.489], [3.2, 1.94, 12.754], [4.105, 3.061, 13.526], [2.935, 6.519, 8.097], [3.504, 5.086, 10.174], [10.207, 0.818, 5.688], [3.209, 9.513, 6.56], [3.993, 4.531, 12.841], [0.911, 9.906, 11.379], [2.302, 9.5, 10.635], [1.692, 3.698, 11.776], [8.962, 1.146, 9.578], [2.65, 5.409, 5.762], [6.499, 6.269, 8.732], [5.474, 2.472, 10.568], [4.184, 0.282, 6.184], [2.167, 3.931, 6.303], [1.0, 5.481, 9.957], [8.343, 9.506, 8.201], [10.048, 2.59, 7.636], [7.715, 6.739, 9.694], [5.64, 2.614, 13.307], [9.527, 10.202, 9.098], [8.122, 5.762, 10.925], [0.786, 3.398, 5.6], [4.003, 5.652, 11.641], [2.147, 2.181, 11.538], [10.101, 9.503, 10.444], [4.563, 8.224, 10.156], [0.752, 4.99, 11.527], [2.064, 4.099, 7.938], [3.606, 9.427, 9.693], [5.802, 8.624, 12.595], [1.741, 9.798, 5.964], [8.504, 4.178, 11.028], [8.673, 8.107, 7.406], [3.147, 9.31, 8.162], [0.725, 6.198, 12.57], [8.19, 9.62, 13.559], [6.617, 9.892, 13.264], [3.262, 2.797, 5.899], [2.335, 5.307, 9.008], [7.188, 8.027, 10.533], [6.576, 0.584, 12.152], [6.32, 2.158, 11.923], [0.71, 9.052, 12.719], [0.245, 10.005, 6.498], [3.916, 2.778, 24.509], [5.058, 2.791, 20.889], [4.941, 4.557, 18.942], [1.474, 2.777, 24.57], [9.242, 1.142, 20.433], [2.624, 4.526, 24.144], [9.124, 8.026, 22.555], [1.338, 9.984, 19.052], [0.035, 6.276, 23.045], [9.164, 9.781, 24.506], [4.977, 6.176, 20.959], [2.598, 9.915, 20.692], [2.592, 10.493, 15.469], [5.163, 9.976, 20.92], [2.536, 4.258, 17.743], [9.164, 2.781, 24.508], [6.722, 2.778, 24.563], [2.623, 1.026, 24.143], [6.404, 1.029, 22.745], [7.53, 4.934, 19.375], [7.87, 4.528, 24.137], [3.564, 4.512, 20.495], [1.474, 9.775, 24.568], [0.037, 2.778, 23.04], [9.126, 1.035, 22.552], [1.271, 2.918, 18.444], [3.829, 1.04, 20.338], [4.211, 7.126, 15.372], [7.206, 7.833, 19.995], [7.809, 7.682, 15.385], [2.623, 8.025, 24.146], [2.928, 0.653, 18.469], [5.92, 7.999, 15.924], [5.285, 6.279, 23.035], [6.399, 4.529, 22.746], [7.87, 8.027, 24.138], [7.58, 1.658, 15.66], [6.392, 2.998, 19.253], [3.876, 1.029, 22.558], [1.764, 8.094, 19.073], [6.723, 6.279, 24.561], [3.916, 9.781, 24.515], [9.191, 8.106, 20.218], [3.875, 8.032, 22.559], [3.209, 7.87, 20.446], [7.873, 1.029, 24.135], [1.152, 1.027, 22.754], [0.039, 9.776, 23.039], [9.903, 6.304, 20.809], [9.259, 4.42, 20.36], [2.546, 2.768, 20.102], [5.286, 2.778, 23.037], [8.221, 4.13, 16.134], [2.405, 6.04, 20.587], [10.4, 2.844, 20.967], [1.15, 4.529, 22.758], [1.476, 6.276, 24.576], [3.919, 6.279, 24.512], [10.353, 9.742, 20.785], [6.724, 9.779, 24.563], [9.388, 7.931, 18.278], [0.117, 1.193, 18.991], [9.121, 4.534, 22.553], [3.872, 4.532, 22.556], [9.164, 6.278, 24.517], [7.881, 2.669, 20.548], [1.152, 8.023, 22.757], [6.198, 9.577, 19.285], [5.285, 9.779, 23.04], [6.056, 6.35, 19.265], [0.034, 7.207, 15.053], [6.401, 8.029, 22.747], [8.729, 10.085, 15.873], [2.227, 7.714, 13.991], [8.046, 2.372, 18.003], [5.468, 1.132, 18.902], [4.58, 0.958, 16.441], [1.217, 0.506, 15.962], [0.119, 0.517, 14.901], [6.148, 6.477, 17.242], [1.369, 1.91, 16.601], [4.255, 4.91, 16.549], [9.324, 7.538, 13.176], [7.562, 2.856, 16.611], [6.088, 9.532, 17.233], [10.312, 4.279, 18.629], [9.372, 6.234, 16.822], [4.71, 8.003, 19.085], [5.864, 9.964, 14.72], [8.031, 10.225, 19.678], [1.0, 1.033, 11.573], [6.022, 3.135, 16.985], [3.883, 3.037, 15.114], [0.676, 9.971, 17.011]]}, "structure_after_r2SCAN": {"cell_angstrom": [10.5, 10.5, 30.0], "elements": "O O O O O Si Si O O O O O O O Si O O Si O O O Si Si Si Si O O Si O O O Si O Si O O O O O O O Si O O O Si O Si O O Si Si O O Si O Si O O Si Si O O O Si O Si O O Si O Si O O O O Hf Hf O Hf Hf O O O O O O O O Hf O O Hf Hf O Hf O Hf Hf O O O Hf O Hf Hf O Hf O Hf O O O O Hf O Hf Hf O Hf O Hf O Hf O O O O O O O O O O O O O O O Hf Hf Hf O O Pr Pr O O Pr P O O O Pr Pr P O O Pr O O O O O O O", "tags": "0001000011000001111000010111010011111001001001101011111011010011100111102112122122111112222121222111112112221121221212221112111222121122212121121111111111111111111111", "positions_angstrom": [[8.595, 2.858, 5.424], [7.49, 2.323, 7.734], [4.572, 2.184, 8.018], [5.519, 6.283, 11.412], [8.938, 7.068, 8.675], [7.246, 3.088, 6.325], [4.482, 1.883, 6.429], [7.182, 4.684, 6.608], [7.518, 3.257, 11.834], [4.516, 0.283, 9.825], [0.291, 10.341, 8.088], [3.583, 8.041, 5.972], [9.866, 8.601, 6.382], [5.073, 6.066, 6.536], [10.054, 2.414, 6.026], [9.909, 4.099, 11.671], [3.06, 6.778, 12.128], [4.34, 1.861, 9.582], [2.834, 2.241, 10.038], [5.875, 2.416, 5.745], [7.478, 7.368, 6.574], [3.532, 6.531, 6.576], [8.811, 2.454, 8.656], [5.721, 7.86, 11.148], [6.568, 6.095, 7.111], [8.59, 3.812, 9.459], [3.197, 1.964, 12.658], [4.117, 3.069, 13.421], [2.935, 6.519, 8.097], [3.553, 5.048, 10.09], [10.207, 0.818, 5.688], [3.209, 9.513, 6.56], [4.207, 4.493, 12.687], [0.893, 10.008, 11.362], [2.264, 9.561, 10.613], [1.763, 3.816, 11.837], [8.975, 1.152, 9.575], [2.65, 5.409, 5.762], [6.499, 6.269, 8.732], [5.439, 2.551, 10.556], [4.184, 0.282, 6.184], [2.167, 3.931, 6.303], [1.023, 5.528, 9.963], [8.343, 9.506, 8.201], [10.048, 2.59, 7.636], [7.72, 6.732, 9.681], [5.609, 2.433, 13.316], [9.527, 10.202, 9.098], [8.169, 5.802, 10.937], [0.786, 3.398, 5.6], [4.006, 5.647, 11.556], [2.114, 2.276, 11.5], [10.082, 9.514, 10.455], [4.551, 8.301, 10.155], [0.733, 5.028, 11.525], [2.064, 4.099, 7.938], [3.576, 9.489, 9.694], [5.927, 8.656, 12.521], [1.741, 9.798, 5.964], [8.493, 4.194, 11.01], [8.673, 8.107, 7.406], [3.147, 9.31, 8.162], [0.508, 6.21, 12.579], [8.169, 9.761, 13.565], [6.636, 10.027, 13.143], [3.262, 2.797, 5.899], [2.335, 5.307, 9.008], [7.214, 8.052, 10.469], [6.67, 0.624, 11.939], [6.316, 2.192, 11.879], [0.696, 9.174, 12.703], [0.245, 10.005, 6.498], [4.07, 3.041, 23.969], [5.218, 3.031, 20.348], [5.181, 4.789, 18.473], [1.628, 3.04, 24.03], [9.356, 1.405, 19.898], [2.778, 4.79, 23.604], [9.278, 8.289, 22.015], [1.57, 10.242, 18.65], [0.189, 6.539, 22.505], [9.318, 10.045, 23.965], [5.079, 6.443, 20.427], [2.794, 10.139, 20.264], [2.718, 11.003, 15.065], [5.368, 10.181, 20.402], [2.731, 4.573, 17.818], [9.318, 3.044, 23.968], [6.876, 3.042, 24.022], [2.776, 1.289, 23.603], [6.557, 1.292, 22.204], [7.726, 5.229, 18.759], [8.024, 4.791, 23.596], [3.642, 4.706, 19.88], [1.628, 10.038, 24.028], [0.191, 3.041, 22.499], [9.28, 1.298, 22.012], [1.275, 3.219, 18.201], [4.044, 1.253, 19.846], [4.105, 7.193, 15.146], [7.383, 8.063, 19.534], [7.553, 7.329, 14.627], [2.777, 8.288, 23.605], [3.228, 0.776, 17.999], [5.905, 8.067, 15.409], [5.439, 6.542, 22.495], [6.553, 4.792, 22.206], [8.024, 8.291, 23.597], [7.634, 1.502, 15.443], [6.569, 3.231, 18.771], [4.03, 1.292, 22.018], [1.833, 8.33, 18.669], [6.877, 6.542, 24.021], [4.07, 10.044, 23.975], [9.379, 8.377, 19.629], [4.028, 8.296, 22.018], [3.369, 8.072, 19.97], [8.027, 1.292, 23.595], [1.306, 1.291, 22.214], [0.192, 10.039, 22.498], [10.044, 6.59, 20.263], [9.367, 4.732, 19.845], [2.677, 2.876, 19.756], [5.44, 3.041, 22.496], [8.415, 4.004, 15.524], [2.544, 6.278, 20.163], [10.585, 3.156, 20.325], [1.304, 4.792, 22.218], [1.63, 6.539, 24.036], [4.073, 6.542, 23.972], [10.503, 10.008, 20.281], [6.878, 10.042, 24.023], [9.362, 8.219, 17.652], [0.288, 1.397, 18.533], [9.275, 4.797, 22.013], [4.026, 4.796, 22.015], [9.318, 6.541, 23.977], [8.033, 2.974, 20.1], [1.305, 8.286, 22.216], [6.404, 9.788, 18.756], [5.439, 10.042, 22.5], [6.2, 6.624, 18.806], [-0.243, 7.602, 14.895], [6.555, 8.293, 22.206], [9.118, 9.965, 15.807], [1.989, 7.672, 13.912], [8.259, 2.558, 17.609], [5.734, 1.322, 18.404], [4.826, 1.13, 16.069], [1.352, 0.916, 15.624], [0.163, 0.924, 14.68], [6.309, 6.58, 16.761], [1.458, 2.284, 16.366], [4.346, 5.076, 16.272], [9.123, 7.711, 12.885], [7.727, 2.83, 16.173], [6.486, 9.494, 16.746], [10.353, 4.621, 18.072], [8.958, 6.225, 16.384], [4.855, 8.23, 18.547], [5.64, 10.092, 14.419], [8.249, 10.441, 19.097], [0.952, 1.139, 11.487], [6.218, 3.28, 16.534], [3.852, 3.2, 14.989], [0.957, 10.232, 16.619]]}, "notes_on_the_results": {"known_limit": "Where our DFT code holds a lanthanide's 4f shell in the core, it uses pslibrary's PAW files with an added f projector. That projector was set by agreement with VASP, so a repeat in VASP isn't wholly independent. "}, "run_times": ["melt and quench of 2 cells with the learned potential PET-MAD, 64 runs (166 atoms): 2,110 to 5,185 s each on 4 vCPUs (AMD EPYC, Intel Xeon).", "r²SCAN relaxation in our DFT code, 127 runs (166 atoms): 153 to 1,042 s each on 16 vCPUs (AMD EPYC, Intel Xeon).", "HSE06 single point in our DFT code, 4 runs (166 atoms): 473 to 722 s each on 16 vCPUs (AMD EPYC)."]}